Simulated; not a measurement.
{"formula": "Zr2NiIr", "space_group": "P2_1/m", "property": "Bader charges", "method": {"name": "r²SCAN, with Bader's analysis of the density", "program": "our DFT code", "known_error": "In our tests on over 100 crystals, our DFT code's and VASP's mean charges of an element differed by 0.01 e in the median, and by about 0.3 e at most, in perchlorates, where our DFT code's match a calculation with all the electrons."}, "notes": ["Sites are numbered by element in the order of the structure's list, and are given only where an element's atoms differ by 0.05 e or more.", "A Bader charge is not an oxidation state: in a salt it's usually smaller, and in an alloy it also counts how the atoms share the space.", "Our own script averages the atoms' charges, and gives any maximum of the density on a bond between two like atoms of a non-metal or metalloid to those atoms.", "Electrons between the atoms, as in an electride, count as an atom's unless the density has a maximum there.", "The values leave out spin–orbit coupling."], "values": {"mean_charges_e": {"Zr": 1.59, "Ni": -1.09, "Ir": -2.09}, "charges_of_unlike_sites_e": {"Zr1": 1.55, "Zr2": 1.62}, "mean_basin_volumes_Å3": {"Zr": 13.8, "Ni": 17.3, "Ir": 25.1}}, "structure": {"cell": {"a": 5.297, "b": 4.189, "c": 6.632, "beta": 107.61}, "sites": [["Zr", "2e", 0.213, 0.25, 0.4317], ["Zr", "2e", 0.2227, 0.25, 0.933], ["Ni", "2e", 0.6766, 0.25, 0.3008], ["Ir", "2e", 0.6743, 0.25, 0.7873]], "relaxed_in": "r²SCAN", "starting_structure": "a calculated one from the Open Quantum Materials Database"}, "ground_state": {"method": "r²SCAN", "program": "our DFT code", "energy_above_hull_meV_per_atom": 0, "magnetic_order": "none"}, "run_times": {"this_property": ["Our DFT code, r²SCAN single point with Bader charges (8 atoms, 616 k-points): 16 s on 16 vCPUs (AMD EPYC)."]}}